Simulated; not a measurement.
{"material": "amorphous SiO₂/largely crystalline HfO₂ with an oxide layer of 75% V and 25% Ti", "family": "dipole layers between amorphous silica and largely crystalline hafnia", "design": {"dopant": "V", "codopant": "Ti", "share": 25}, "added_cations_1e14_per_cm2": {"Ti": 1.81, "V": 5.44}, "method": "Learned potentials made this structure. NEP89 quenched the two films, and PET-MAD relaxed them, and then, with every mass set to 25 u, melted the middle of the stack at 5000 K, held it at 3200 K for 4.5 ps, cooled it to 1400 K in 9 ps and then to 100 K, and relaxed it. r²SCAN at 500 eV (PAW, Γ point, dipole correction) then relaxed it for up to 12 steps, towards 0.12 eV/Å. Atoms tagged 0 stayed where the potentials put them, and those tagged 2 moved as one body. The undoped stacks' and crystalline oxides' values were calculated beforehand in the DFT code, with the same PAW files. A threshold shift is the vacuum step of a blank, which is the same stack with a layer of HfO₂, less this stack's.", "check_against_measurements": "This method missed its check: for six elements, differences between mean shifts were 0.32 V off, where 0.25 was allowed and predicting no change gives 0.44. That supports a large change's direction, and not its size. The other quantities are unchecked. Measured with Ti alone, in other stacks: about +0.25 V for 1 nm of its oxide (Maeng et al., Applied Physics Letters 96, 082905, 2010). No measured shift was compared for V.", "limits": "There is no silicon channel, gate metal or fixed charge, and the layer was put at the interface by hand. The potentials have no explicit long-range electrostatics. PET-MAD's energies favour large dipoles more than r²SCAN's do, so it probably exaggerates differences between layers. The slab's free faces can set its gap. The melt's height is fixed by an assumed volume for each oxide, which the added thickness mostly repeats.", "note": "This is one small glass. Its step scatters from glass to glass by 0.6 to 1.2 V, depending on the layer, so only the mean of many is a prediction. A state's shares are as the DFT code divides it among the atoms, and another division would give other shares.", "zero_of_the_shifts": "The blank only adds HfO₂ to HfO₂, which should shift nothing, yet its vacuum step lies 0.26 ± 0.05 V from that of the stack with no layer, for an unknown cause. So the zero of these shifts is unsure by about that much, and those from the blank were mostly more negative than the measured ones. This layer's mean shift is negative from the blank and positive from the stack with no layer, so the calculation doesn't show which way it moves a threshold.", "threshold_shift_of_all_cells_V": {"mean": -0.222, "standard_error": 0.061, "cells": 125, "mean_from_the_stack_with_no_layer": 0.061}, "r2SCAN": {"vacuum_step_hafnia_less_silica_eV": -1.448, "slab_gap_eV": 2.315, "highest_filled_state_shares": {"O": 0.94, "Si": 0.0, "Hf": 0.04, "V": 0.01, "Ti": 0.0}, "lowest_empty_state_shares": {"O": 0.23, "Si": 0.0, "Hf": 0.02, "V": 0.7, "Ti": 0.04}, "threshold_shift_V": -0.072, "largest_force_left_eV_per_angstrom": 0.759, "dopants": {"Ti": {"effective_coordination_number": 4.73, "oxygen_bond_angstrom": 1.892, "share_of_its_oxygens_on_Si": 0.44, "share_of_its_oxygens_on_Hf": 0.22}, "V": {"effective_coordination_number": 3.77, "oxygen_bond_angstrom": 1.707, "share_of_its_oxygens_on_Si": 0.1, "share_of_its_oxygens_on_Hf": 0.57}}, "Si_O_Si_bridges": 45, "oxygens_on_one_Si": 6, "O_O_bonds": 0}, "structure_from_the_learned_potentials": {"cell_angstrom": [10.5, 10.5, 30.0], "elements": "O Si O Si O O O Si O O Si Si O O Si Si O Si O Si O O O O O O Si O O Si Si O Si O O O O O O O O O Si O Si Si Si Si O O O O O O O O Si Si O O O O Si Si O O Si O O O O Si O O Hf O Hf O O O O O O O Hf Hf O Hf O O O O O O O O O O O Hf O Hf O O O Hf Hf O Hf O Hf O O O O Hf O O O O O Hf Hf Hf O Hf O Hf O O O O O Hf Hf O Hf Hf Hf O Hf O Hf O V O V O V O O O O V O O O O O V Ti O V O O O O Ti O O O", "tags": "100110101110011100010110001110011100100000011001011110001000101100111110121121111111111222122111222222212111222122212121222111112221211222211122111111111111111111111111111", "positions_angstrom": [[6.439, 1.394, 12.671], [8.084, 5.656, 6.736], [2.458, 1.23, 7.932], [0.996, 1.661, 11.962], [4.085, 6.122, 10.051], [4.621, 7.228, 5.641], [2.708, 3.059, 9.949], [8.967, 0.831, 7.32], [3.942, 7.145, 12.37], [5.885, 8.252, 10.817], [3.129, 3.39, 11.509], [7.81, 8.662, 6.937], [7.625, 8.585, 8.57], [8.478, 6.546, 10.845], [3.065, 6.311, 11.313], [6.615, 9.232, 9.735], [8.011, 5.58, 8.364], [2.859, 3.557, 5.903], [8.404, 7.239, 6.409], [7.983, 5.977, 12.294], [5.014, 1.647, 7.378], [10.394, 8.84, 13.794], [0.122, 3.004, 11.955], [6.356, 9.006, 6.305], [0.539, 3.223, 8.1], [4.599, 8.04, 8.104], [7.002, 1.339, 11.149], [9.422, 4.259, 10.038], [6.388, 6.16, 12.336], [5.016, 5.669, 6.055], [3.93, 6.607, 8.53], [7.364, 10.325, 10.684], [1.229, 7.389, 9.345], [2.519, 4.877, 11.781], [9.648, 1.973, 6.371], [4.716, 5.544, 7.633], [1.019, 0.906, 10.511], [10.43, 6.488, 9.088], [6.643, 5.344, 5.971], [5.637, 10.237, 8.894], [2.336, 6.854, 8.288], [2.965, 3.714, 7.514], [6.07, 1.26, 8.525], [8.426, 2.083, 11.131], [5.519, 7.528, 12.261], [10.417, 3.417, 6.581], [4.815, 8.59, 6.575], [9.806, 9.956, 12.717], [9.85, 0.458, 8.614], [9.864, 9.58, 11.146], [5.808, 8.352, 13.614], [4.162, 1.559, 14.579], [1.781, 7.183, 10.859], [3.967, 4.629, 5.308], [7.546, 1.38, 7.878], [0.984, 8.976, 9.18], [7.248, 0.857, 14.009], [3.644, 0.997, 6.79], [3.87, 9.921, 6.36], [9.304, 4.615, 6.351], [4.565, 3.435, 12.29], [1.226, 3.705, 5.599], [9.076, 5.757, 9.563], [9.193, 3.461, 11.407], [8.76, 9.914, 6.532], [3.258, 1.998, 5.543], [0.147, 10.216, 9.818], [9.988, 5.997, 15.8], [6.058, 2.013, 9.983], [8.381, 4.412, 12.429], [0.445, 0.584, 13.05], [2.073, 2.758, 8.466], [5.187, 1.753, 17.139], [3.214, 9.145, 22.87], [6.912, 2.63, 16.722], [8.825, 8.354, 21.039], [1.462, 8.03, 23.156], [1.345, 10.376, 20.63], [6.036, 7.192, 18.717], [5.013, 9.243, 16.837], [4.576, 10.453, 20.512], [3.179, 4.897, 19.042], [4.964, 7.794, 21.009], [4.842, 2.469, 21.013], [2.955, 1.151, 20.555], [3.208, 6.33, 20.524], [1.383, 5.317, 20.723], [10.212, 0.118, 24.259], [8.461, 4.215, 24.685], [4.96, 4.214, 24.692], [3.046, 10.19, 18.337], [8.464, 1.409, 24.634], [1.464, 9.469, 24.683], [5.141, 5.156, 20.548], [6.647, 9.938, 19.256], [0.207, 7.472, 18.825], [10.211, 9.145, 22.869], [8.461, 9.467, 24.685], [4.961, 6.658, 24.635], [3.213, 5.365, 24.261], [10.209, 1.368, 22.674], [3.214, 0.114, 24.261], [1.459, 6.659, 24.628], [0.497, 8.399, 16.158], [1.458, 1.41, 24.631], [9.768, 10.203, 20.927], [10.182, 6.477, 20.451], [8.023, 8.41, 15.649], [6.712, 0.116, 24.261], [3.214, 3.895, 22.87], [8.46, 2.779, 23.159], [8.449, 1.084, 20.828], [6.708, 3.896, 22.871], [3.214, 1.368, 22.679], [4.962, 9.466, 24.688], [1.456, 3.787, 19.321], [6.706, 6.619, 22.679], [8.192, 6.124, 17.549], [6.709, 9.147, 22.869], [1.57, 2.662, 21.039], [10.212, 6.617, 22.675], [8.46, 8.03, 23.158], [6.71, 5.364, 24.263], [1.551, 8.838, 19.194], [2.336, 1.908, 16.464], [3.836, 0.509, 16.485], [5.963, 6.781, 15.985], [4.892, 9.062, 19.0], [1.465, 4.217, 24.685], [3.213, 6.618, 22.677], [4.965, 1.409, 24.637], [6.274, 10.478, 14.956], [8.463, 6.656, 24.629], [4.817, 3.551, 19.246], [6.584, 6.486, 20.614], [10.213, 3.893, 22.87], [4.962, 8.028, 23.16], [1.464, 2.779, 23.157], [10.213, 5.365, 24.258], [8.785, 3.744, 16.848], [6.472, 1.024, 20.406], [0.577, 3.0, 14.763], [4.961, 2.778, 23.161], [6.71, 1.37, 22.677], [1.771, 3.337, 15.742], [2.459, 9.896, 15.218], [0.816, 9.719, 15.241], [5.817, 3.568, 15.032], [4.501, 3.113, 14.112], [3.152, 4.021, 14.797], [10.114, 4.874, 18.974], [8.692, 6.811, 13.474], [3.215, 7.694, 19.055], [6.53, 6.128, 17.402], [8.336, 5.692, 20.635], [6.585, 2.519, 19.101], [1.491, 7.831, 21.029], [0.034, 0.47, 16.163], [5.965, 4.483, 17.618], [9.788, 4.977, 17.232], [9.408, 7.514, 14.977], [1.074, 4.3, 17.116], [9.876, 0.902, 17.788], [2.458, 2.16, 12.344], [10.089, 10.026, 18.859], [8.403, 10.407, 13.323], [0.191, 2.141, 18.54], [6.2, 8.702, 15.37], [8.273, 1.215, 17.555], [7.796, 1.968, 15.006], [3.125, 2.422, 19.014]]}, "structure_after_r2SCAN": {"cell_angstrom": [10.5, 10.5, 30.0], "elements": "O Si O Si O O O Si O O Si Si O O Si Si O Si O Si O O O O O O Si O O Si Si O Si O O O O O O O O O Si O Si Si Si Si O O O O O O O O Si Si O O O O Si Si O O Si O O O O Si O O Hf O Hf O O O O O O O Hf Hf O Hf O O O O O O O O O O O Hf O Hf O O O Hf Hf O Hf O Hf O O O O Hf O O O O O Hf Hf Hf O Hf O Hf O O O O O Hf Hf O Hf Hf Hf O Hf O Hf O V O V O V O O O O V O O O O O V Ti O V O O O O Ti O O O", "tags": "100110101110011100010110001110011100100000011001011110001000101100111110121121111111111222122111222222212111222122212121222111112221211222211122111111111111111111111111111", "positions_angstrom": [[6.529, 1.419, 12.58], [8.084, 5.656, 6.736], [2.458, 1.23, 7.932], [1.067, 1.635, 11.93], [4.087, 6.107, 10.045], [4.621, 7.228, 5.641], [2.688, 3.107, 9.921], [8.967, 0.831, 7.32], [4.006, 7.165, 12.354], [5.913, 8.181, 10.718], [3.157, 3.423, 11.446], [7.81, 8.662, 6.937], [7.625, 8.585, 8.57], [8.53, 6.519, 10.895], [3.094, 6.327, 11.322], [6.62, 9.225, 9.708], [8.011, 5.58, 8.364], [2.859, 3.557, 5.903], [8.404, 7.239, 6.409], [8.03, 5.921, 12.332], [5.014, 1.647, 7.378], [10.472, 8.728, 13.72], [0.17, 2.961, 11.9], [6.356, 9.006, 6.305], [0.539, 3.223, 8.1], [4.599, 8.04, 8.104], [7.07, 1.337, 11.062], [9.452, 4.26, 10.015], [6.436, 6.159, 12.37], [5.016, 5.669, 6.055], [3.93, 6.607, 8.53], [7.382, 10.304, 10.65], [1.232, 7.391, 9.348], [2.552, 4.892, 11.815], [9.648, 1.973, 6.371], [4.716, 5.544, 7.633], [1.069, 0.895, 10.471], [10.43, 6.488, 9.088], [6.643, 5.344, 5.971], [5.637, 10.237, 8.894], [2.336, 6.854, 8.288], [2.965, 3.714, 7.514], [6.07, 1.26, 8.525], [8.505, 2.046, 11.023], [5.585, 7.534, 12.193], [10.417, 3.417, 6.581], [4.815, 8.59, 6.575], [9.878, 9.867, 12.677], [9.85, 0.458, 8.614], [9.888, 9.554, 11.097], [5.975, 8.522, 13.396], [4.433, 1.636, 14.219], [1.805, 7.188, 10.858], [3.967, 4.629, 5.308], [7.546, 1.38, 7.878], [0.984, 8.976, 9.18], [7.382, 0.854, 13.863], [3.644, 0.997, 6.79], [3.87, 9.921, 6.36], [9.304, 4.615, 6.351], [4.685, 3.486, 12.011], [1.226, 3.705, 5.599], [9.081, 5.757, 9.57], [9.242, 3.427, 11.363], [8.76, 9.914, 6.532], [3.258, 1.998, 5.543], [0.165, 10.222, 9.798], [10.737, 5.992, 15.397], [6.085, 2.03, 9.958], [8.399, 4.344, 12.396], [0.541, 0.494, 12.978], [2.073, 2.758, 8.466], [5.386, 2.017, 16.844], [3.524, 9.069, 22.354], [7.3, 2.689, 16.422], [9.144, 8.277, 20.535], [1.772, 7.955, 22.64], [1.648, 10.269, 20.16], [6.572, 7.203, 18.221], [5.207, 9.181, 16.53], [4.962, 10.391, 20.198], [3.471, 4.815, 18.54], [5.291, 7.714, 20.478], [5.145, 2.413, 20.446], [3.279, 1.021, 20.017], [3.506, 6.237, 20.002], [1.675, 5.236, 20.24], [10.523, 0.042, 23.742], [8.771, 4.14, 24.168], [5.27, 4.139, 24.176], [3.43, 10.211, 18.09], [8.774, 1.334, 24.117], [1.775, 9.394, 24.166], [5.429, 5.085, 20.009], [6.911, 9.995, 18.692], [0.467, 7.425, 18.354], [10.522, 9.07, 22.353], [8.771, 9.392, 24.168], [5.272, 6.582, 24.119], [3.524, 5.289, 23.744], [10.519, 1.292, 22.158], [3.524, 0.039, 23.745], [1.769, 6.584, 24.111], [0.883, 8.447, 16.037], [1.768, 1.335, 24.115], [10.094, 10.137, 20.444], [10.474, 6.426, 19.963], [8.196, 8.591, 15.537], [7.023, 0.04, 23.745], [3.525, 3.82, 22.354], [8.771, 2.704, 22.642], [8.772, 1.017, 20.332], [7.018, 3.821, 22.355], [3.524, 1.293, 22.162], [5.273, 9.39, 24.172], [1.758, 3.688, 18.889], [7.017, 6.543, 22.163], [8.685, 6.314, 16.528], [7.02, 9.071, 22.352], [1.873, 2.533, 20.555], [10.522, 6.542, 22.158], [8.771, 7.955, 22.642], [7.021, 5.289, 23.746], [1.86, 8.756, 18.679], [2.662, 1.772, 16.09], [4.306, 0.548, 16.033], [6.128, 6.782, 15.555], [5.194, 9.022, 18.686], [1.775, 4.142, 24.168], [3.524, 6.543, 22.161], [5.276, 1.333, 24.121], [6.336, 10.641, 14.903], [8.774, 6.581, 24.112], [5.09, 3.447, 18.67], [6.888, 6.358, 20.108], [10.523, 3.818, 22.353], [5.272, 7.953, 22.644], [1.774, 2.704, 22.641], [10.523, 5.29, 23.742], [9.128, 3.781, 16.332], [6.809, 1.018, 19.913], [0.936, 2.944, 14.4], [5.271, 2.702, 22.645], [7.021, 1.295, 22.161], [2.163, 3.215, 15.362], [2.788, 9.887, 14.889], [1.144, 9.658, 14.967], [6.189, 3.631, 14.681], [4.842, 3.191, 13.812], [3.517, 4.089, 14.548], [10.402, 4.879, 18.44], [8.734, 6.678, 13.582], [3.521, 7.61, 18.544], [6.975, 6.202, 16.844], [8.644, 5.585, 20.104], [6.989, 2.568, 18.652], [1.809, 7.744, 20.512], [0.348, 0.48, 15.775], [6.47, 4.597, 17.227], [10.267, 4.912, 16.711], [9.546, 7.391, 15.028], [1.46, 4.147, 16.725], [10.156, 0.864, 17.37], [2.542, 2.156, 12.268], [10.384, 9.965, 18.39], [8.442, 10.293, 13.222], [0.441, 2.116, 18.13], [6.436, 8.75, 15.161], [8.549, 1.171, 17.144], [8.113, 1.962, 14.712], [3.366, 2.363, 18.535]]}, "run_times": ["melt and quench of 2 cells with the learned potential PET-MAD, 64 runs (171 atoms): 2,806 to 5,474 s each on 4 vCPUs (AMD EPYC, Intel Xeon).", "r²SCAN relaxation, 127 runs (171 atoms): 115 to 875 s each on 16 vCPUs (AMD EPYC, Intel Xeon).", "HSE06 single point, 4 runs (171 atoms): 516 to 1,240 s each on 16 vCPUs (AMD EPYC, Intel Xeon)."]}